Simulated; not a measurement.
{"formula": "KCe(SO4)2·H2O", "space_group": "P2_1/c", "property": "magnetic ground state among collinear orders", "method": {"name": "r²SCAN+U (U = 1 eV on Ce)", "program": "dft", "known_error": "On oxides and halides of Ce and uranium we have tested it on only two measured magnets, which are too few to give its error."}, "notes": ["The moments are spins alone, and a site's is that within a sphere whose radius is about 0.4 of its atom's shortest bond.", "The electrons with a U may settle in several states, and this is the lowest that a search found in this cell. The moment on Ce is the spin alone, without the orbital moment, which opposes the spin and is usually larger.", "In our tests on UO₂, CeO₂ and CeF₃, the gap in r²SCAN+U was about 1 to 3 eV too narrow (against the measured gaps in Chen and Kaltsoyannis, J. Phys. Chem. C 126, 11426, 2022; Lukens et al., Chemical Science, 2023; and Itoh et al., Journal of Luminescence, 2009)."], "caution": "Some of these results are doubtful; see the notes after them.", "structure": {"cell": {"a": 10.151, "b": 8.525, "c": 10.329, "beta": 118.29}, "sites": [["K", "4e", 0.2153, 0.183, 0.1916], ["Ce", "4e", 0.2654, 0.6625, 0.0387], ["H", "4e", 0.2701, 0.5129, 0.4219], ["H", "4e", 0.3975, 0.0125, 0.0826], ["S", "4e", 0.0444, 0.6318, 0.1766], ["S", "4e", 0.4827, 0.689, 0.8939], ["O", "4e", 0.0447, 0.7458, 0.068], ["O", "4e", 0.064, 0.7117, 0.3108], ["O", "4e", 0.0998, 0.0483, 0.3869], ["O", "4e", 0.172, 0.5227, 0.2115], ["O", "4e", 0.3003, 0.5373, 0.5246], ["O", "4e", 0.3326, 0.6142, 0.83], ["O", "4e", 0.4049, 0.0833, 0.6103], ["O", "4e", 0.4724, 0.6709, 0.3037], ["O", "4e", 0.4765, 0.2354, 0.454]], "relaxed_in": "r²SCAN+U (U = 1 eV on Ce)", "starting_structure": "a measured one from the Crystallography Open Database"}, "values": {"magnetic_order": "ferromagnetic", "kind_of_order_is_decided_in_this_method": false, "net_moment_μB_per_formula_unit": 1.0, "magnetisation_T": 0.059, "site_moments_μB": {"Ce": 0.95}, "list_of_orders": [{"order": "spins opposed in none of the Ce–Ce pairs at 5.38 Å, all at 5.77 Å and none at 5.88 Å", "energy_meV_per_magnetic_atom": -0.1}, {"order": "spins opposed in all of the Ce–Ce pairs at 5.38 Å, all at 5.77 Å and none at 5.88 Å", "energy_meV_per_magnetic_atom": 0.0}, {"order": "spins opposed in all of the Ce–Ce pairs at 5.38 Å, none at 5.77 Å and all at 5.88 Å", "energy_meV_per_magnetic_atom": 0.0}, {"order": "spins opposed in none of the Ce–Ce pairs at 5.38 Å, none at 5.77 Å and all at 5.88 Å", "energy_meV_per_magnetic_atom": 0.0}, {"order": "parallel spins", "energy_meV_per_magnetic_atom": 0}]}, "ground_state": {"method": "r²SCAN+U", "program": "dft", "energy_above_hull_meV_per_atom": 3}, "notes_on_the_results": {"notes": ["By their coarse meshes of k-points, the list's energies can be several meV off.", "The lowest orders that were compared lie within 1 meV per magnetic atom of each other, so in this method the crystal would order only below about 10 K, if at all, unless other pairs of spins couple more strongly.", "The magnetic order is undecided, since the lowest states are too close to rank with confidence. One of them has opposed spins and no net moment, and the values are for another.", "This is the lowest state found from 14 collinear starts. The list's distances and energies, per Ce, are from rougher runs with fewer k-points, on the structure relaxed from parallel spins. The differences below zero are too small for those runs to tell, and the lowest had no final run. The list leaves out further states, from 0.0 up."]}}